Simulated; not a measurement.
{"formula": "AlCrF6", "space_group": "P-31c", "property": "magnetocrystalline anisotropy and orbital moments", "method": {"name": "r²SCAN with spin–orbit coupling, in the projected form, by second variation, without the spins' canting", "program": "dft", "known_error": "On insulators with first-row d³ or high-spin d⁵ ions in our tests, it missed the measured anisotropy by up to 0.35 meV per magnetic atom. On eight of those in the DFT code, second variation missed by up to 0.13 meV, which was half of that crystal's measured value, and gave the wrong sign for one with a tiny anisotropy. r²SCAN has no unique form for spins that can tilt. On 60 random magnets with small cells, in the DFT code but with older PAW data and coarser k-meshes, the spin–orbit part in its multicollinear form, which we trust less, differed from the projected form's by a median of 21%, and had the other sign for 6."}, "notes": ["These values belong to the calculated collinear order, which may well not be the real one, and another order would have others.", "In the calculated order, spins are opposed in all of the Cr–Cr pairs at 4.36 Å and in none at 4.73 Å. The real crystal's pattern can be another.", "Spin–orbit coupling is added to the collinear state by second variation. In r²SCAN the spin moments within atomic spheres are Cr ±2.41 μB. This calculation leaves out the U, so its moments and gap differ from the ground state's. Without spin–orbit coupling, and on a rough k-mesh, the gap is about 3.7 eV.", "The anisotropy is for 0 K, and includes the dipolar energy. We haven't tested the orbital moments against measurements.", "The remaining notes are on the crystal's structure and ground state.", "In our tests on five chlorides and bromides, the gap in r²SCAN with a U was up to 1.5 eV too narrow. We have tested no fluoride, whose gap may be several eV too narrow.", "r²SCAN+U can choose the wrong magnetic order, or give one to a crystal that really has none."], "caution": "Some of these results are doubtful; see the notes after them.", "structure": {"cell": {"a": 4.729, "c": 8.723}, "sites": [["Al", "2c", "1/3", "2/3", 0.25], ["Cr", "2b", 0, 0, 0], ["F", "12i", 0.0354, 0.3463, 0.1279]], "relaxed_in": "r²SCAN+U (U = 1 eV on Cr)", "starting_structure": "a calculated one from the Alexandria database"}, "values": {"anisotropy_constant_MJ_per_m3": -0.1, "anisotropy_energy_meV_per_magnetic_atom": -0.055, "easy_plane_at_right_angles_to": "c", "direction_is_clear_of_the_known_error": false, "orbital_moments_μB": {"spins along c": {"Cr": -0.026}, "spins along [1 −1 0]": {"Cr": -0.026}}}, "ground_state": {"method": "r²SCAN+U", "program": "dft", "energy_above_hull_meV_per_atom": 26, "magnetic_order": "antiferromagnetic", "kind_of_order_is_decided_in_this_method": false}, "notes_on_the_results": {"notes": ["The spins come out lying in the plane at right angles to c. Along c they cost 0.055 meV per magnetic atom more, so K = −0.105 MJ/m³. In our tests on insulators semilocal functionals have missed by as much as this K, so which direction is easiest is in some doubt.", "In meV per magnetic atom, the energy along [1 −1 0] less that along c is made of −0.015 from spin–orbit coupling in second variation and −0.040 from the dipolar fields between the atoms (without a sample's shape). Half the change in each element's spin–orbit energy is Al +0.000, Cr −0.015, F +0.000. That splits what two elements cause together equally between them, and would add up to the first part if second order were exact.", "Orbital moments are means over a site's atoms, projected on orthogonalised (Löwdin) atomic orbitals, in second variation, and positive where parallel to the atom's spin.", "The dipolar part is summed over the spin density of the run without spin–orbit coupling. It leaves out each atom's field on itself, taking an atom to be all the points that lie nearest to it. With touching spheres as the atoms, it would be −0.041 meV per magnetic atom, in place of −0.040.", "In its projected form, r²SCAN sees the spin density only along the direction that is being tested, so a tilt of the spins away from that direction has no exchange field. Symmetry lets the spins cant when they lie along some of these directions. The projected form leaves out the energy of that canting, which can exceed the whole anisotropy, and reverse its sign. Second variation in the multicollinear form, which includes canting but can also give an ion a false anisotropy, above all one of spin ½, would make the whole energy along [1 −1 0] less that along c −0.054 meV per magnetic atom, in place of −0.055.", "The finest k-mesh has 600 points, with a smearing of 0.05 eV. The directions are compared by their free energies at that smearing. The PAW data and the cutoff, of 627 eV, are the defaults of the DFT code.", "The remaining notes are on the crystal's structure and ground state.", "Another structure of this formula, one from Alexandria in space group R-3, lies 20 meV per atom below the crystal.", "The magnetic order is undecided, since the lowest states are too close to rank with confidence.", "The gap depends on the order: in r²SCAN+U and on the same k-points, another state, with a net moment of 3.0 μB per formula unit, has a gap that is 0.31 eV narrower."]}, "run_times": {"this_property": ["r²SCAN single point (16 atoms, 75 k-points, spin-polarised): 20 s on 4 vCPUs (Intel Xeon).", "NumPy and SciPy, dipolar sum over the spin density: 15 s on 4 vCPUs (Intel Xeon).", "r²SCAN single point with force-theorem magnetic anisotropy, continued from the converged state, 2 runs (16 atoms, 75 k-points, 600-point k-mesh for the non-self-consistent bands, spin-polarised): 2.7 to 4.3 min each on 4 vCPUs (Intel Xeon).", "Together these used 30 vCPU-minutes."]}}